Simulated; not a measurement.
{"formula": "CaTeO3", "space_group": "Pnma", "property": "spin–orbit splittings at the band edges", "method": {"name": "r²SCAN with spin–orbit coupling", "program": "dft", "known_error": "In our tests on 11 semiconductors with no atom heavier than tellurium, r²SCAN's split-off energies were typically 5% under the measured ones (in Carrier and Wei, arXiv:cond-mat/0403409), while its gaps are usually too narrow, and its spin splittings have had only one test against measurement (Sakano et al., arXiv:1205.3005)."}, "notes": ["The bands, and so the gap, were made self-consistent with spin–orbit coupling, with no atom moved.", "The crystal has an inversion, which with time reversal keeps every level twofold, so no band's spins are split.", "Coordinates of k are in the reciprocal axes of the conventional cell.", "The remaining notes are on the crystal's structure and ground state.", "The gap in r²SCAN is typically 20 to 30% too narrow, by our tests."], "caution": "The crystal's structure or ground state is in some doubt; see the notes after the results.", "structure": {"cell": {"a": 6.43, "b": 8.267, "c": 5.686}, "sites": [["Ca", "4a", 0, 0, 0], ["Te", "4c", 0.0006, 0.25, 0.4855], ["O", "4c", 0.0722, 0.25, 0.806], ["O", "8d", 0.1698, 0.0814, 0.3649]], "relaxed_in": "r²SCAN", "starting_structure": "a calculated one from the Alexandria database"}, "values": {"r²SCAN_gap_without_the_coupling_eV": 3.91, "r²SCAN_gap_with_the_coupling_eV": 3.87, "valence_top_at": "Γ", "conduction_bottom_at": "near k = (0.06, 0.5, 0.44)", "valence_spin_splitting_meV": 0, "valence_spin_splitting_coefficient_α_eV_Å": 0, "conduction_spin_splitting_meV": 0, "conduction_spin_splitting_coefficient_α_eV_Å": 0}, "ground_state": {"method": "r²SCAN", "program": "dft", "energy_above_hull_meV_per_atom": 31, "magnetic_order": "none"}, "notes_on_the_results": {"notes": ["Without the coupling, neither edge is a threefold level that lies clear of the other bands, so no split-off energy is given.", "The remaining notes are on the crystal's structure and ground state.", "The crystal lies 31 meV per atom above another structure of this formula, in space group P4_3."]}, "run_times": {"this_property": ["r²SCAN+SOC single point with band energies (20 atoms, 36 k-points, with a search for the band edges over many further k-points): 16 s on 16 vCPUs (AMD EPYC)."]}}